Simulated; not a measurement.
{"material": "amorphous Fe₅₃B₃₃Co₁₄", "nominal_atomic_percent": {"B": 33.0, "Co": 14.0, "Fe": 53.0}, "how_its_cells_were_made": "The learned potential PET-OMat-S 1.0 cooled 4 melts of about 100 atoms (starting temperature 2600 to 2800 K) at 71 to 76 K/ps, with its pressure corrected to DFT's, to 45% of their starting temperature, and then to 300 K in a few ps. VASP, in r²SCAN at one k-point, with collinear spin from a ferromagnetic start, then relaxed each glass's atoms and volume at 0 K. So fast a quench leaves more disorder than a real glass has, and the composition may really crystallise or unmix.", "cell": "Number 3 of 4. One cell's values scatter about the glass's.", "atoms_in_the_cell": {"B": 32, "Co": 14, "Fe": 52}, "structure": {"method": "A learned potential's quench, relaxed in r²SCAN by VASP.", "cubic_cell_side_angstrom": 9.769, "positions_angstrom": {"B": [[8.1, 5.45, 7.89], [5.75, 9.24, 3.47], [7.66, 4.32, 3.57], [3.51, 3.17, 1.87], [5.89, 2.65, 8.39], [6.39, 9.45, 5.14], [3.25, 6.86, 3.52], [2.07, 6.27, 6.42], [1.63, 2.73, 7.21], [6.0, 4.85, 0.8], [6.45, 8.51, 9.06], [4.67, 5.18, 7.06], [6.25, 7.7, 2.67], [0.82, 0.92, 0.19], [0.08, 0.03, 6.77], [5.54, 6.37, 6.2], [9.49, 7.52, 3.3], [4.16, 9.73, 0.88], [1.4, 2.35, 4.1], [7.24, 1.62, 8.45], [9.04, 7.26, 4.98], [0.95, 7.37, 0.78], [7.52, 5.63, 9.64], [4.8, 3.91, 8.1], [2.57, 8.66, 8.32], [9.07, 8.27, 6.45], [7.89, 2.7, 2.7], [8.02, 2.5, 6.87], [7.97, 0.8, 2.02], [0.26, 3.96, 1.1], [5.48, 2.54, 4.55], [4.27, 4.75, 1.47]], "Co": [[8.03, 0.04, 0.07], [5.98, 4.85, 4.78], [2.32, 1.36, 5.68], [8.11, 7.42, 8.6], [3.56, 2.2, 7.97], [4.17, 8.46, 2.48], [7.52, 6.75, 6.23], [8.24, 0.51, 5.49], [7.58, 2.86, 4.91], [1.08, 2.91, 9.19], [9.16, 2.13, 1.06], [9.62, 3.97, 7.35], [1.5, 8.3, 6.69], [5.72, 8.48, 6.91]], "Fe": [[4.31, 3.28, 6.06], [6.07, 6.4, 8.2], [9.74, 3.8, 3.36], [4.24, 5.56, 9.28], [4.6, 1.37, 2.28], [3.1, 6.67, 1.27], [2.32, 4.42, 0.54], [5.39, 0.65, 8.98], [1.62, 4.09, 5.47], [8.04, 3.55, 9.04], [3.42, 2.84, 3.94], [3.03, 8.41, 4.95], [1.99, 6.74, 8.78], [3.64, 5.63, 5.19], [1.2, 6.36, 4.53], [3.81, 9.73, 7.08], [0.29, 8.65, 8.93], [1.68, 0.74, 8.0], [7.65, 9.51, 7.54], [2.67, 4.88, 2.99], [9.39, 1.35, 3.51], [1.68, 7.93, 2.74], [0.53, 5.83, 2.11], [6.71, 4.16, 7.0], [5.39, 7.59, 4.64], [0.12, 2.14, 5.78], [6.72, 2.15, 0.83], [6.21, 9.37, 1.39], [6.07, 1.46, 6.44], [0.14, 6.32, 7.02], [2.57, 4.6, 7.7], [8.02, 4.55, 1.54], [2.31, 0.48, 3.27], [5.85, 3.62, 2.65], [0.02, 5.54, 9.45], [8.73, 4.93, 5.34], [6.7, 1.21, 3.54], [4.35, 8.2, 9.32], [8.5, 7.28, 1.29], [3.77, 7.13, 7.17], [9.24, 1.46, 8.21], [0.47, 9.08, 4.61], [4.47, 0.6, 4.73], [7.85, 8.83, 3.48], [7.67, 6.35, 3.52], [2.99, 1.57, 0.39], [5.02, 5.99, 2.87], [0.03, 9.41, 1.8], [6.11, 6.95, 0.78], [1.55, 2.45, 2.02], [4.73, 3.22, 0.23], [2.23, 9.05, 0.59]]}}, "density": {"method": "The volume that VASP's r²SCAN gave after the learned potential's quench.", "known_error": "Against 31 measured amorphous metals it was 3% high on average, and its root-mean-square error in a change was 9%.", "g_per_cm3": 7.26}}